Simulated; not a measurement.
{"fragment": "CH3OH", "formula": "CH4O", "face": "PtSi(011)", "about": "Part of a network of reactions for the thermal atomic layer deposition of PtSi on itself. The slab was cut from the crystal at rev-vdW-DF2's lattice (a = 5.657, b = 3.626, c = 5.967 Å), and is 8.2 Å thick, with its lowest 50% of atoms held and Si outermost. In rev-vdW-DF2 it had the lowest surface energy of 37 endings of 9 low-index faces that aren't polar, each in its smallest cell, at chemical potentials midway between those of the film's equilibria with its two neighbouring solids. In rev-vdW-DF2's tests of this slab with Cl, CO and an adatom, a finer k-mesh than the energies' moved an energy of adsorption by up to 0.02 eV (1.4%), and more held layers by 0.11 eV (9.7%), where the percentages are of those energies' mean size.", "method": "Plane-wave PAW DFT. rev-vdW-DF2 made the structures and vibrations, from starts that learned potentials proposed, and r²SCAN+rVV10, optB88-vdW and RPBE are single points on those structures. optB88-vdW is close kin to rev-vdW-DF2, so their agreement shows little, and RPBE has no dispersion, so it binds large fragments too weakly. A star marks what is adsorbed. Each fragment is alone in its cell on a clean face, where a film that grows is crowded and rough. Energies are electronic, with no zero-point energy unless they say so. The slab is Pt48Si48, with its lowest 48 atoms held, in a cell of 1.58 nm² by 25 Å, with a dipole correction. Its k-mesh is 2×2 shifted for structures and 2×2 shifted for energies, which are extrapolated from a Gaussian smearing of 0.2 eV. Each energy had a search for lower electronic states. rev-vdW-DF2's also tested for a magnet, and the other methods have spin only where it found one. Free molecules and solids were relaxed in rev-vdW-DF2 too, in cells and meshes of their own, and each method has one cutoff for them and the slab. Atoms count as bonded within 1.22 times the sum of their covalent radii plus 0.1 Å, and hollows of different stacking aren't told apart. Wavenumbers are with the slab held still, so by the reduced mass the stretch of a bond to one of its atoms is too low, by up to about half where that atom is much the lighter.", "search": "The learned potential PET-MAD relaxed 40 starts, which were made by docking it at random sites. It then tried 16 changes to the lowest. Another learned potential relaxed 96 more starts. DFT relaxed 5 of the proposed structures.", "known_errors": ["Against 9 binding energies of H, O and small molecules on Ru, Rh and Ir, derived from measurements, the mean absolute error was 0.33 eV (29% of the mean size) in rev-vdW-DF2, 0.49 (43%) in r²SCAN+rVV10, 0.33 (29%) in optB88-vdW and 0.29 (25%) in RPBE. In rev-vdW-DF2, all of them were too strong. RPBE's error is mostly that of NH₃ and two alkanes, which it binds too weakly or not at all. In rev-vdW-DF2, 7 differences between them of over 0.2 eV (0.61 on average) were 25% off, and 100% had the right sign. So rev-vdW-DF2 missed our pass mark (0.2 eV and 25%, with differences under 50% off and 85% right in sign). Trends between faces are barely tested. No measured case had a halogen, a precursor or a large ligand, or was on Mo or a compound.", "A random 75 early fragments were searched again, about three times as hard and from another seed. In rev-vdW-DF2 that found a state over 0.1 eV lower (3% of a mean formation energy) in 6 of them, by at most 0.8 eV. The larger ones among them had had about 50 to 65 starts on PET-MAD, where later ones have 112."], "adsorption_energy_eV": {"reaction": "CH3OH(g) → CH3OH*", "rev-vdW-DF2": -0.81, "r²SCAN+rVV10": -1.03, "optB88-vdW": -0.81, "RPBE": -0.25, "range": "0.78 eV, 108% of their mean size (0.22 eV without RPBE)", "signs": "agree"}, "formation_energy_eV": {"reaction": "CH4(g) + H2O(g) → CH3OH* + H2(g)", "rev-vdW-DF2": 0.36, "r²SCAN+rVV10": 0.25, "optB88-vdW": 0.34, "RPBE": 1.04, "range": "0.79 eV, 159% of their mean size (0.11 eV without RPBE)", "signs": "agree"}, "desorption": {"about": "Whole, by detailed balance with an ideal gas, assuming that every collision sticks with no barrier, on 15 sites a nm². It may react sooner. The adsorbate's atoms vibrate harmonically on a rigid slab, with imaginary modes and those under 50 cm⁻¹ raised to that, which understates the entropy of what is loosely bound.", "°C": [200, 300, 400], "rev-vdW-DF2_zero_point_change_on_adsorbing_eV": 0.06, "free_energy_of_adsorption_at_10_Pa_eV": {"rev-vdW-DF2": [0.41, 0.64, 0.88], "r²SCAN+rVV10": [0.19, 0.43, 0.66], "optB88-vdW": [0.4, 0.64, 0.87]}, "log10_rate_constant_per_s": {"rev-vdW-DF2": [8.5, 9.8, 10.7], "r²SCAN+rVV10": [6.2, 7.9, 9.0], "optB88-vdW": [8.4, 9.7, 10.6], "range": [2.3, 1.9, 1.7]}, "unbound_at_this_structure_or_too_weakly_bound_for_a_rate_in": ["RPBE"]}, "in_rev-vdW-DF2": {"bonded": "O to 1 Si", "bonds_to_the_slab_Å": {"O5–Si(s)": [1.9]}, "own_bonds_Å": {"C1–H2": 1.09, "C1–H3": 1.1, "C1–H4": 1.09, "C1–O5": 1.48, "O5–H6": 0.99}, "bader_charge_e": -0.04, "bader_charges_e": {"C1": 0.37, "H2": 0.06, "H3": 0.07, "H4": 0.08, "O5": -1.2, "H6": 0.59}, "work_function_eV": {"clean": 5.07, "with_it": 4.36}, "largest_move_of_a_slab_atom_Å": 0.22, "wavenumbers_cm-1": "53 78 105 164 205 324 603 877 1062 1130 1294 1407 1427 1438 2962 3060 3084 3429", "poses_and_their_eV_above_it_on_the_structures_mesh": [["O to 1 Si", 0.0], ["O to 1 Si", 0.04]], "structure_Å": "C1 0.00 0.00 2.26; H2 -0.08 0.11 3.35; H3 0.99 0.30 1.88; H4 -0.24 -1.02 1.94; O5 -1.04 0.86 1.65; H6 -0.87 1.81 1.87; Si(s) -1.35 0.80 -0.22"}, "run_times": ["a search for a fragment's poses with the learned potential PET-MAD (102 atoms): 312 s on 16 vCPUs (AMD EPYC).", "relaxations with a learned potential, and not DFT (102 atoms): 20 s on one shared H100.", "rev-vdW-DF2 relaxation of a slab, 6 runs (96 to 102 atoms): 43 to 645 s each on 16 vCPUs (AMD EPYC, Intel Xeon).", "rev-vdW-DF2 single point on a slab, with a search for lower electronic states, 3 runs (96 to 102 atoms): 25 to 319 s each on 16 vCPUs (AMD EPYC).", "r²SCAN+rVV10 single point on a slab, with a search for lower electronic states, 2 runs (96 to 102 atoms): 137 to 172 s each on 16 vCPUs (AMD EPYC).", "optB88-vdW single point on a slab, with a search for lower electronic states, 2 runs (96 to 102 atoms): 42 to 83 s each on 16 vCPUs (AMD EPYC, Intel Xeon).", "RPBE single point on a slab, with a search for lower electronic states, 2 runs (96 to 102 atoms): 25 to 34 s each on 16 vCPUs (AMD EPYC).", "rev-vdW-DF2 force constants of an adsorbate by finite differences in the DFT code (102 atoms): 1,190 s on 16 vCPUs (Intel Xeon)."]}